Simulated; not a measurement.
{"formula": "Mg2Cu", "space_group": "Fddd", "property": "relaxed structure and ground state", "method": {"name": "r²SCAN", "program": "dft", "in_general": "The crystal is relaxed with density functional theory in a plane-wave PAW code, using r²SCAN, a meta-GGA functional, with spin. DFT starts from a learned potential's guess (PET-MAD or PET-OMat) where that lies near the starting structure, and from the starting structure too where the guess goes far. A few collinear magnetic orders are tried wherever a moment survives, and the relaxation keeps the starting symmetry unless such an order lowers it. All this is at 0 K, for perfectly ordered crystals, without zero-point energy, spin–orbit coupling, a Hubbard U or long-range dispersion forces."}, "values": {"volume_Å3_per_atom": 17.74, "density_g_per_cm3": 3.5, "formation_energy_eV_per_atom": -0.095, "cohesive_energy_eV_per_atom": 2.53, "band_gap_eV": 0.0, "magnetic_order": "none"}, "structure": {"origin_choice": 2, "cell": {"a": 5.221, "b": 8.96, "c": 18.2}, "sites": [["Mg", "16f", 0.125, 0.2909, 0.125], ["Mg", "16g", 0.125, 0.125, 0.5413], ["Cu", "16g", 0.125, 0.125, 0.2515]], "relaxed_in": "r²SCAN", "starting_structure": "a measured one from the Crystallography Open Database", "before_relaxation": {"space_group": "Fddd", "origin_choice": 2, "cell": {"a": 5.284, "b": 9.07, "c": 18.25}, "sites": [["Mg", "16f", 0.125, 0.286, 0.125], ["Mg", "16g", 0.125, 0.125, 0.536], ["Cu", "16g", 0.125, 0.125, 0.253]]}}, "measured": ["Measured at an unlisted temperature: a = 5.284 Å, b = 9.070 Å and c = 18.250 Å (Zeitschrift für Metallkunde 42, 321, 1951; COD 1525235). The relaxed volume is 2.7% smaller. In the measured cell, the relaxed fractional coordinates put every atom within 0.10 Å of its measured place."], "notes_on_the_results": {"notes": ["Relaxed Mg₂Cu: space group Fddd, 12 atoms in the primitive cell, 17.74 Å³ per atom, 3.50 g/cm³", "Neighbours: Mg1 has 4 Cu (2 at 2.71 and 2 at 2.74 Å) and 11 Mg at 2.97 to 3.38 Å. Mg2 has 4 Cu (2 at 2.69 and 2 at 2.72 Å) and 11 Mg at 3.00 to 3.38 Å. Cu has 2 Cu at 2.59 Å and 8 Mg at 2.69 to 2.74 Å.", "Formation energy: −0.095 eV per atom, from hcp Mg (space group P6_3/mmc) and fcc Cu (space group Fm-3m).", "Cohesive energy: 2.53 eV per atom, from free atoms. The elements' own are Mg 1.71, Cu 3.89.", "Magnetism: no moments. No lower state came from starting with parallel spins.", "Band gap (r²SCAN): none, so it is a metal. Its electrons could fill whole bands, but these overlap the next by at least 1.48 eV. The density of states at the Fermi level, averaged over about 0.1 eV, is 0.28 per eV per atom."]}, "run_times": {"this_calculation": ["r²SCAN single point, 4 runs (12 atoms): from 13 s (189 k-points, light settings) to 30 s (189 k-points, spin-polarised, light settings) on 4 vCPUs, summing to 98 s.", "r²SCAN single point (12 atoms, 448 k-points): 12 s on 16 vCPUs (Intel Xeon).", "r²SCAN relaxation, 2 runs (12 atoms, 4 steps): 7 s (192 k-points) and 21 s (448 k-points) on 16 vCPUs.", "r²SCAN single point with band energies (12 atoms, 256 k-points, bands at 184 k-points): 10 s on 16 vCPUs (AMD EPYC).", "Together these used 20 vCPU-minutes."]}}